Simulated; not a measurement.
{"material": "amorphous Al₄₉Si₃₃B₁₈ oxynitride with 39% N", "nominal_atomic_percent": {"Al": 20.47, "B": 7.52, "N": 22.7, "O": 35.51, "Si": 13.79}, "how_its_cells_were_made": "The learned potential PET-MAD-S 1.6 cooled 6 melts of about 101 atoms (starting temperature 4100 to 4400 K) at 110 to 120 K/ps, with its pressure corrected to DFT's, to 45% of their starting temperature, and then to 300 K in a few ps. VASP, in r²SCAN+rVV10 without spin, then relaxed each glass's atoms and volume at 0 K. Springs kept the hot anions from pairing. So fast a quench leaves more disorder than a real glass has, and the composition may really crystallise or unmix.", "caution": "Some of these results are doubtful; see the notes after them.", "cell": "Number 3 of 6. One cell's values scatter about the glass's.", "atoms_in_the_cell": {"Al": 21, "B": 8, "N": 23, "O": 37, "Si": 14}, "structure": {"method": "A learned potential's quench, last relaxed in r²SCAN+rVV10 by our DFT code.", "cubic_cell_side_angstrom": 10.333, "positions_angstrom": {"Al": [[1.23, 1.45, 0.79], [2.15, 8.99, 2.24], [3.56, 9.74, 9.61], [4.87, 2.34, 4.18], [1.66, 1.32, 4.12], [4.63, 10.13, 2.13], [7.14, 6.72, 3.57], [8.13, 6.34, 0.53], [4.18, 3.78, 6.91], [6.06, 5.6, 8.5], [5.21, 5.44, 0.86], [10.25, 7.69, 2.91], [6.46, 1.92, 10.11], [4.9, 8.43, 7.74], [9.3, 6.32, 7.85], [7.54, 3.64, 7.55], [9.41, 9.17, 0.34], [7.99, 3.1, 4.2], [0.73, 7.92, 6.64], [7.15, 1.08, 5.7], [5.15, 5.07, 4.0]], "B": [[6.49, 9.62, 9.12], [7.04, 8.93, 1.3], [10.25, 10.17, 2.57], [4.13, 1.38, 8.53], [6.29, 3.09, 2.03], [2.3, 4.27, 3.91], [6.2, 6.33, 6.11], [2.29, 6.76, 4.51]], "N": [[8.64, 4.57, 0.93], [5.6, 6.81, 7.2], [7.86, 8.15, 0.64], [1.82, 7.26, 3.08], [5.38, 1.16, 5.49], [6.65, 5.68, 5.03], [4.11, 0.07, 7.85], [8.02, 1.13, 3.96], [9.5, 9.65, 8.93], [9.17, 0.1, 1.68], [4.54, 1.39, 9.97], [0.75, 5.29, 1.49], [9.98, 9.31, 3.79], [7.15, 2.11, 1.47], [8.84, 6.5, 2.77], [6.42, 9.91, 1.96], [9.23, 7.8, 6.87], [1.8, 5.32, 4.73], [8.43, 10.26, 6.24], [5.26, 3.6, 1.06], [6.25, 3.41, 3.45], [1.28, 0.42, 2.47], [8.27, 2.72, 6.14]], "O": [[3.39, 9.45, 1.03], [3.86, 9.16, 3.4], [0.55, 3.6, 6.33], [4.29, 1.54, 2.48], [2.81, 0.7, 5.24], [3.33, 7.94, 8.84], [9.57, 6.57, 9.68], [7.04, 0.43, 9.46], [3.68, 2.41, 7.82], [7.9, 5.3, 7.9], [6.24, 8.17, 4.1], [6.57, 5.97, 10.15], [5.81, 3.97, 7.65], [1.67, 0.32, 9.68], [1.71, 5.96, 9.44], [2.06, 2.96, 3.9], [0.09, 1.3, 5.09], [10.19, 4.16, 9.21], [3.98, 6.7, 4.44], [0.58, 6.06, 7.12], [3.4, 6.44, 0.94], [10.04, 2.19, 0.45], [0.49, 8.45, 1.31], [2.86, 4.86, 7.16], [5.34, 8.99, 9.55], [4.46, 8.94, 5.93], [3.14, 4.79, 2.84], [4.34, 3.8, 5.11], [1.95, 7.68, 5.47], [6.97, 8.96, 7.99], [7.8, 2.91, 9.21], [1.29, 9.43, 7.33], [0.14, 1.51, 7.74], [2.47, 2.68, 0.86], [5.82, 5.98, 2.48], [4.41, 5.47, 9.36], [9.38, 3.85, 3.51]], "Si": [[8.57, 9.17, 7.53], [7.74, 0.75, 2.28], [4.03, 2.42, 0.95], [9.11, 3.33, 10.2], [9.22, 0.08, 4.77], [4.67, 8.19, 4.45], [3.19, 6.49, 9.56], [1.48, 4.92, 6.37], [9.51, 4.95, 2.34], [2.24, 5.94, 2.06], [4.07, 0.27, 6.13], [0.59, 0.07, 8.41], [9.99, 2.28, 6.42], [0.37, 5.41, 10.13]]}}, "density": {"method": "The volume that VASP's r²SCAN+rVV10 gave after the learned potential's quench.", "known_error": "It was 4% from the measured density (root mean square) in 45 oxide glasses and dense films.", "g_per_cm3": 2.95}, "thermal_conductivity": {"method": "Calculated by the harmonic theory of Allen and Feldman, in r²SCAN+rVV10 without spin, by our plane-wave PAW DFT code. That relaxed the cell's atoms again at its volume, to 0.003 eV/Å, and found its force constants by perturbation theory, at 500 eV and Γ. They were interpolated to 4×4×4 wavevectors, with the long-ranged forces of the Born charges. A mode's diffusivity sums its couplings to the others by the heat flux, and we gave that sum's delta function a Gaussian's standard deviation of 1.6 meV, which is four spacings of the lower half of the modes. The modes have Bose–Einstein statistics, and the structure is frozen at every temperature. Anharmonicity, the long free paths of sound waves, any electrons' heat and a film's interfaces are left out.", "known_error": "It usually reads low, and it failed its check on films. For about 55 bulk oxide glasses at room temperature, it gave a median 0.8 of the measured value, and 0.65 to 1.1 for eight in ten. About a quarter of those were measured as diffusivities, which we multiplied by our own heat capacities. For 19 oxide and nitride films the median was 0.8 too, but that range was 0.5 to 1.6, and it predicted the changes between one laboratory's films no better than assuming none. In–Zn and In–Ga–Zn oxides read 0.45 to 0.75, and no oxide of Hf or Zr could be checked. Other temperatures are nearly unchecked, and the cold values can be much lower still, as Si₃N₄'s was at 100 K.", "cautions": ["Some of these results are doubtful; see the notes after them."], "at_300_k_w_per_m_k": 1.22, "along_x_y_and_z_at_300_k_w_per_m_k": [1.18, 1.19, 1.27], "by_temperature_w_per_m_k": {"100 K": 0.49, "150 K": 0.758, "200 K": 0.959, "250 K": 1.11, "300 K": 1.22, "400 K": 1.36, "500 K": 1.44, "600 K": 1.5}, "notes_on_the_results": {"cautions": ["In this cell, halving or doubling the Gaussian changes the value at 100 K by 11%."]}}, "dielectric_response": {"method": "Perturbation theory in r²SCAN+rVV10 by our DFT code, on a shifted 2×2×2 mesh, with the ions' part from the harmonic modes at Γ. One soft mode can dominate that part in a cell.", "known_error": "These weren't themselves checked against measurements. In 356 oxide cells both constants were a median 2% above those of a method in VASP, whose static constant erred by about 25% against measured oxides. That one was 1.6 to 1.8 times too high for five of nine films with much La or Zr, and only 0.4 to 0.6 of the four highest measured constants, those of Nb₂O₅, SrTa₂O₆, LaLuO₃ and a bismuth borate.", "electronic_dielectric_constant": 3.23, "static_dielectric_constant": 8.19, "mean_born_charges_e": {"Al": 2.83, "B": 2.0, "N": -2.2, "O": -1.9, "Si": 3.25}}, "notes_on_the_results": {"caution": ["In this cell, as last relaxed in r²SCAN+rVV10 by our DFT code, boron has only two neighbours within 2 Å at 2 of 8 sites. The learned potential's fast quench often leaves such atoms, which a real glass needn't have. In r²SCAN+rVV10, cells with them typically have a harmonic mode at 1,800 to 2,100 cm⁻¹, which cells without them lack."]}, "run_times": ["r²SCAN+rVV10 relaxation, perturbation theory with a field and Allen–Feldman sums in our DFT code (103 atoms): 330 s on 16 vCPUs (AMD EPYC)."]}